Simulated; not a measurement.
{"what": "The passage of one Zn atom through monolayer 1H-WSe₂ with two neighbouring Se vacancies in the upper face.", "series": ["Metals through monolayer 1H-WSe₂ with two neighbouring Se vacancies in the upper face (the metal changes)", "Zn through openings in monolayer 1H-WSe₂ (the opening changes)"], "method": "Plane-wave PAW DFT in our DFT code, with a smooth cutoff about 450 eV, Gaussian smearing of 0.01 eV, a dipole correction and a search for lower electronic states at each minimum and top. Structures, and every value that names no other method, are from r²SCAN+rVV10 on Γ alone, at its own lattice constant. The values of HSE06+rVV10, rev-vdW-DF2, RPBE are single points at those structures, and not their own minima or saddles. HSE06's rVV10 has our DFT code's own fitted damping. RPBE has no dispersion. Each value under energies includes the change that r²SCAN+rVV10 gave on a Γ-centred 3×3 k-mesh. The periodic cell is neutral, with one guest, and the sheet free-standing, with no substrate, metal film or field. Energies are static, with no zero-point or thermal terms, and with collinear spin and no spin–orbit coupling.", "search": "The learned potential PET-MAD-S 1.6 proposed the structures: it dropped the atom on up to ten spots of each face (or of one, where they're alike) and put it at 16 random places in the sheet, all within 2.3 Å of the defect's middle, and relaxed 14 ways through, of which 3 had their minima relaxed in DFT. The minima and tops given here were then relaxed in r²SCAN+rVV10, with every atom free and the cell fixed, the tops by a climbing elastic band. The atom was also dropped into the widest channel in r²SCAN+rVV10 itself. The path is the lowest over all those hops, which may be joined through copies by symmetry. Hops that looked far lower than the highest weren't climbed. No path was tried on which the atom stays behind in place of one of the sheet's, so a lower route may exist.", "lab_check": "The barriers are unchecked, as we found no measured one for a metal's passage through a known opening. Against related measurements, mostly on supported sheets or bulk crystals, r²SCAN+rVV10 missed two of our marks. Taking a top under the free atom's energy plus 0.3 eV as passable, it gave 4 of 5 reported outcomes (3 of them inferred with DFT's help), but not the only one that was blocked, Au at bilayer silica. For K on graphene it gave a binding 46% (0.46 eV) stronger, and a height just over 7% lower, than those on graphite, against marks of 25% and 7%. It met our marks on 6 bond lengths in graphene's holes (1.2% off on average; 4 are EXAFS fits of N-doped carbon powders) and on adatoms' sites and magnetism (5 of 6 right, but not Co's site).", "known_errors": "The search can miss a lower path or minimum. A second one, with other random starts and twice the effort, moved 5 of 58 random cases' barriers by over 0.1 eV: one down by 0.4 eV (53%), and four up by 8 to 14%. Another learned potential led DFT to a barrier over 0.1 eV lower in 2 of 27 (by 4 to 5%), and to such a deeper minimum in 1 of 28 (by 7% of its binding). Cells about twice as large moved 10 barriers by 0.05 eV on average (1.5% of their mean, but 45% of the smallest), and their binding energies by up to 7%, though the cases that depend most on the k-mesh weren't among them. In 4 cases VASP, on the same structures, differed by up to 0.02 eV in the barrier (at most 8%) and up to 0.13 eV in the binding energy (29% of that one).", "definitions": "A minimum counts if the guest has pulled none of the sheet's atoms from its place and lies within 3.1 Å of the defect's axis, or else only where no other was found. A landing is the lowest such one that an atom dropped from that side relaxed into, which can lie within the sheet, or at which the proposed paths stopped at over 2.2 Å from the middle on that side, if the way from there has the same top. A barrier is the path's top over that landing, so it leaves out the energy to get away again afterwards. The binding energy is the free atom's and the empty sheet's, less that of the deepest minimum that counts, which needn't lie on the path. A height is over the sheet's middle plane, as that lies about the atom. The solid metal is hcp Zn.", "empty_sheet": {"cell": "W27Se52", "unstrained_lattice_constant_A": 3.299, "faces_are_alike": false, "widest_straight_channel_radius_to_the_nuclei_A": 1.67, "cell_moment_muB": {"r²SCAN+rVV10": 0.0, "HSE06+rVV10": 0.0, "rev-vdW-DF2": 0.0, "RPBE": 0.0}, "highest_filled_and_lowest_empty_level_from_the_upper_vacuum_eV": {"r²SCAN+rVV10": [-5.39, -4.25], "HSE06+rVV10": [-5.62, -4.1]}, "about": "This is the lowest form that was found from starts near the plain cut. One whose atoms have hopped to other sites could be lower.", "largest_move_as_the_opening_relaxed_A": 0.35}, "free_atom_moment_muB": {"r²SCAN+rVV10": 0.0, "HSE06+rVV10": 0.0, "rev-vdW-DF2": 0.0, "RPBE": 0.0}, "energies": {"barrier_from_above_eV": {"r²SCAN+rVV10": 2.89, "HSE06+rVV10": 3.16, "rev-vdW-DF2": 2.96, "RPBE": 2.9}, "barrier_from_below_eV": {"r²SCAN+rVV10": 2.11, "HSE06+rVV10": 2.33, "rev-vdW-DF2": 2.62, "RPBE": 2.89}, "binding_energy_eV": {"r²SCAN+rVV10": 0.97, "HSE06+rVV10": 1.13, "rev-vdW-DF2": 0.4, "RPBE": -0.15}, "top_over_the_free_atom_eV": {"r²SCAN+rVV10": 1.93, "HSE06+rVV10": 2.13, "rev-vdW-DF2": 2.49, "RPBE": 3.01}, "top_over_the_deepest_minimum_eV": {"r²SCAN+rVV10": 2.91, "HSE06+rVV10": 3.25, "rev-vdW-DF2": 2.89, "RPBE": 2.87}, "deepest_minimum_over_the_solid_metal_eV": {"r²SCAN+rVV10": 0.71}, "top_over_the_solid_metal_eV": {"r²SCAN+rVV10": 3.62}, "deepest_minimum_over_an_adatom_on_the_perfect_sheet_eV": {"r²SCAN+rVV10": -0.79, "HSE06+rVV10": -0.91, "rev-vdW-DF2": -0.26, "RPBE": 0.02}, "top_over_an_adatom_on_the_perfect_sheet_eV": {"r²SCAN+rVV10": 2.12, "HSE06+rVV10": 2.34, "rev-vdW-DF2": 2.63, "RPBE": 2.89}}, "agreement": {"barrier_from_above": "The 4 functionals span 0.27 eV (9% of r²SCAN+rVV10's value), and agree on the sign.", "binding_energy": "The 4 functionals span 1.28 eV (132% of r²SCAN+rVV10's value), and differ in sign.", "top_over_the_free_atom": "The 4 functionals span 1.08 eV (56% of r²SCAN+rVV10's value), and agree on the sign."}, "rates": {"about": "log₁₀ of the passages a second of an atom at the upper landing, by Arrhenius's law with an assumed, and not calculated, attempt frequency of 10¹³ per second. It leaves out getting away on the far side, and the atom's leaving by easier ways.", "at_100_C": {"r²SCAN+rVV10": -26.0, "HSE06+rVV10": -29.7, "rev-vdW-DF2": -27.0, "RPBE": -26.2, "spread_in_decades": 3.6}, "at_400_C": {"r²SCAN+rVV10": -8.6, "HSE06+rVV10": -10.7, "rev-vdW-DF2": -9.2, "RPBE": -8.7, "spread_in_decades": 2.0}}, "landing_from_above": {"height_A": 1.67, "nearest_neighbours_A": {"W": [2.54, 2.62, 2.63]}, "guest_hirshfeld_moment_muB": 0.0, "guest_bader_charge_e": 0.19, "largest_move_of_a_sheet_atom_A": 0.28, "cell_moment_muB": {"r²SCAN+rVV10": 0.0, "HSE06+rVV10": 0.0, "rev-vdW-DF2": 0.0, "RPBE": 0.0}, "highest_filled_and_lowest_empty_level_from_the_upper_vacuum_eV": {"r²SCAN+rVV10": [-4.81, -4.3], "HSE06+rVV10": [-5.05, -4.17]}}, "landing_from_below": {"height_A": -4.54, "nearest_neighbours_A": {"Se": [3.41, 3.43, 3.43]}, "guest_hirshfeld_moment_muB": 0.0, "guest_bader_charge_e": 0.05, "largest_move_of_a_sheet_atom_A": 0.02, "cell_moment_muB": {"r²SCAN+rVV10": 0.0, "HSE06+rVV10": 0.0, "rev-vdW-DF2": 0.0, "RPBE": 0.0}, "highest_filled_and_lowest_empty_level_from_the_upper_vacuum_eV": {"r²SCAN+rVV10": [-5.39, -4.25], "HSE06+rVV10": [-5.62, -4.1]}}, "deepest_minimum": {"height_A": 1.69, "nearest_neighbours_A": {"W": [2.6, 2.62, 2.62]}, "guest_hirshfeld_moment_muB": 0.22, "guest_bader_charge_e": 0.21, "largest_move_of_a_sheet_atom_A": 0.21, "cell_moment_muB": {"r²SCAN+rVV10": 2.0, "HSE06+rVV10": 2.0, "rev-vdW-DF2": 2.0, "RPBE": 2.0}, "highest_filled_and_lowest_empty_level_from_the_upper_vacuum_eV": {"r²SCAN+rVV10": [-4.88, -4.31], "HSE06+rVV10": [-5.17, -4.14]}}, "top_of_the_path": {"height_A": -1.38, "nearest_neighbours_A": {"Se": [2.17, 2.41], "W": [2.39, 2.8, 2.82]}, "guest_hirshfeld_moment_muB": 0.0, "guest_bader_charge_e": 0.36, "sheet_bonds_opened": ["Se–W from 2.49 to 4.46 Å"], "largest_move_of_a_sheet_atom_A": 1.19, "cell_moment_muB": {"r²SCAN+rVV10": 0.0, "HSE06+rVV10": 0.0, "rev-vdW-DF2": 0.0, "RPBE": 0.0}, "highest_filled_and_lowest_empty_level_from_the_upper_vacuum_eV": {"r²SCAN+rVV10": [-5.14, -4.32], "HSE06+rVV10": [-5.37, -4.2]}, "energy_of_bending_the_sheet_alone_eV": 4.43}, "path": {"about": "From above to below, in r²SCAN+rVV10, without the finer mesh. Energies count from the landing from above, and the images' include the smearing's entropy.", "steps": [{"minimum_eV": 0.0, "height_A": 1.67, "nearest_neighbours_A": {"W": [2.54, 2.62, 2.63]}}, {"hop": "climbed", "top_eV": 0.02, "images_height_A": [1.67, 1.67, 1.68, 1.69, 1.69], "images_eV": [0.0, 0.0, 0.02, -0.02, -0.02], "images_cell_moment_muB": [0.0, 0.0, 0.0, 2.0, 2.0]}, {"minimum_eV": -0.02, "height_A": 1.69, "nearest_neighbours_A": {"W": [2.6, 2.62, 2.62]}}, {"hop": "climbed", "top_eV": 2.87, "images_height_A": [1.69, 1.39, 1.17, 0.51, -0.13, -0.77, -1.38, -1.89, -2.32], "images_eV": [-0.02, 0.46, 2.02, 2.12, 2.36, 2.7, 2.87, 2.71, 2.68], "images_cell_moment_muB": [2.0, 0.0, 0.0, 0.0, 0.0, 0.0, 0.0, 0.0, 0.0]}, {"minimum_eV": 2.68, "height_A": -2.32, "nearest_neighbours_A": {"Se": [2.21, 2.33, 2.44], "W": [2.62]}}, {"hop": "climbed", "top_eV": 2.68, "images_height_A": [-2.32, -2.6, -3.14, -3.94, -4.66, -4.82, -4.74, -4.78, -4.54], "images_eV": [2.68, 2.68, 1.69, 0.85, 0.79, 0.81, 0.8, 0.81, 0.78], "images_cell_moment_muB": [0, 0, 0, 0, 0, 0, 0, 0, 0]}, {"minimum_eV": 0.78, "height_A": -4.54, "nearest_neighbours_A": {"Se": [3.41, 3.43, 3.43]}}], "crosses_this_far_from_the_axis_A": 1.4, "higher_paths_tops_eV": [3.14, 3.88]}, "structures": {"about": "Cartesian positions in Å, from r²SCAN+rVV10, of the guest and of 24 of the sheet's atoms about its way.", "cell": [[14.846, 8.572, 0.0], [-14.846, 8.572, 0.0], [0.0, 0.0, 17.0]], "empty": ["W 2.30 -0.55 -0.15", "Se 3.95 -1.41 1.60", "Se 4.11 -1.41 -1.70", "Se -3.97 1.44 1.63", "Se -4.11 1.45 -1.69", "W -0.72 -0.41 -0.25", "Se 0.80 -1.45 -1.93", "W -2.35 2.32 -0.11", "Se -0.86 1.42 -1.93", "Se -2.41 4.18 1.62", "Se -2.49 4.28 -1.70", "W 0.68 2.27 -0.15", "Se 2.18 1.26 1.59", "Se 2.45 1.41 -1.73", "W -0.82 5.20 -0.03", "Se 0.75 4.13 1.60", "Se 0.83 4.26 -1.70", "W -2.40 -3.26 -0.02", "Se -0.74 -4.16 1.63", "Se -0.80 -4.28 -1.69", "W 0.84 -3.19 -0.11", "W -4.03 -0.44 -0.02", "Se -2.20 -1.27 1.57", "Se -2.45 -1.41 -1.76"], "landing_from_above": ["Zn -0.99 1.10 1.58", "W 2.32 -0.60 -0.16", "Se 3.97 -1.44 1.59", "Se 4.13 -1.40 -1.72", "Se -4.01 1.47 1.66", "Se -4.11 1.44 -1.67", "W -0.59 -0.66 -0.22", "Se 0.89 -1.51 -2.02", "W -2.45 2.50 -0.07", "Se -0.86 1.38 -1.74", "Se -2.46 4.30 1.68", "Se -2.50 4.35 -1.73", "W 0.68 2.34 -0.03", "Se 2.26 1.24 1.60", "Se 2.43 1.42 -1.67", "W -0.85 5.22 -0.01", "Se 0.74 4.21 1.68", "Se 0.82 4.26 -1.66", "W -2.42 -3.30 -0.04", "Se -0.73 -4.18 1.59", "Se -0.81 -4.32 -1.73", "W 0.84 -3.24 -0.18", "W -4.01 -0.45 0.01", "Se -2.22 -1.37 1.64", "Se -2.44 -1.43 -1.73"], "landing_from_below": ["Zn -0.99 -0.57 -4.73", "W 2.30 -0.54 -0.15", "Se 3.95 -1.41 1.60", "Se 4.11 -1.41 -1.70", "Se -3.97 1.44 1.63", "Se -4.11 1.45 -1.69", "W -0.72 -0.42 -0.27", "Se 0.81 -1.45 -1.94", "W -2.35 2.32 -0.12", "Se -0.85 1.42 -1.94", "Se -2.41 4.18 1.62", "Se -2.49 4.28 -1.70", "W 0.68 2.27 -0.15", "Se 2.18 1.26 1.59", "Se 2.45 1.42 -1.73", "W -0.82 5.20 -0.03", "Se 0.75 4.13 1.60", "Se 0.84 4.26 -1.70", "W -2.40 -3.27 -0.02", "Se -0.74 -4.16 1.62", "Se -0.80 -4.29 -1.69", "W 0.83 -3.19 -0.12", "W -4.03 -0.44 -0.02", "Se -2.19 -1.27 1.56", "Se -2.46 -1.42 -1.77"], "deepest_minimum": ["Zn -0.84 1.24 1.61", "W 2.33 -0.54 -0.13", "Se 3.97 -1.42 1.60", "Se 4.11 -1.41 -1.70", "Se -4.06 1.43 1.68", "Se -4.14 1.43 -1.68", "W -0.68 -0.62 -0.20", "Se 0.86 -1.46 -1.96", "W -2.49 2.40 -0.06", "Se -0.84 1.40 -1.72", "Se -2.46 4.25 1.67", "Se -2.49 4.32 -1.70", "W 0.82 2.34 -0.09", "Se 2.33 1.29 1.63", "Se 2.50 1.40 -1.72", "W -0.83 5.21 0.00", "Se 0.79 4.20 1.65", "Se 0.83 4.29 -1.69", "W -2.42 -3.29 -0.03", "Se -0.75 -4.18 1.61", "Se -0.81 -4.30 -1.71", "W 0.82 -3.21 -0.14", "W -4.04 -0.46 0.01", "Se -2.27 -1.37 1.63", "Se -2.47 -1.43 -1.75"], "top_of_the_path": ["Zn -0.97 0.44 -1.60", "W 2.31 -0.58 -0.21", "Se 3.91 -1.40 1.59", "Se 4.15 -1.47 -1.72", "Se -3.81 1.53 1.51", "Se -4.12 1.45 -1.74", "W -0.37 -1.06 0.16", "Se 0.92 -1.66 -1.95", "W -2.33 2.57 -0.35", "Se -0.89 2.29 -2.73", "Se -2.40 4.25 1.52", "Se -2.60 4.54 -1.81", "W 0.54 2.47 -0.40", "Se 1.95 1.30 1.43", "Se 2.40 1.40 -1.81", "W -0.85 5.31 -0.13", "Se 0.69 4.15 1.48", "Se 0.90 4.48 -1.80", "W -2.42 -3.37 0.08", "Se -0.73 -4.27 1.69", "Se -0.83 -4.39 -1.65", "W 0.86 -3.38 -0.09", "W -3.99 -0.44 0.00", "Se -2.26 -1.41 1.76", "Se -2.38 -1.52 -1.62"]}, "run_times": ["relaxation with r²SCAN+rVV10 in our DFT code (3 atoms): 8 s on 8 vCPUs (AMD EPYC).", "starting structures, relaxed by the learned potential PET-MAD-S 1.6 (79 atoms): 58 s on 4 vCPUs (AMD EPYC).", "r²SCAN+rVV10 relaxations in our DFT code, with searches for lower electronic states, 28 runs (79 to 80 atoms): 139 to 821 s each on 16 vCPUs (AMD EPYC, Intel Xeon).", "a search for resting places and paths, by the learned potential PET-MAD-S 1.6 (80 atoms): 947 s on 8 vCPUs (Intel Xeon).", "r²SCAN+rVV10 climbing elastic band in our DFT code, with a search for lower electronic states at its top, 6 runs (80 atoms): 1,085 to 3,016 s each on 16 vCPUs (AMD EPYC, Intel Xeon).", "single points in our DFT code, with searches for lower electronic states, by r²SCAN+rVV10, rev-vdW-DF2, RPBE, 6 runs (1 to 80 atoms): 27 to 1,831 s each on 16 vCPUs (AMD EPYC, AMD EPYC 9755, Intel Xeon).", "HSE06+rVV10 single point in our DFT code, started from r²SCAN+rVV10's, with searches for lower electronic states, 4 runs (80 atoms): 54 to 112 s each on one H100.", "single points in our DFT code, with searches for lower electronic states, by r²SCAN+rVV10 (79 atoms): 347 s on 16 vCPUs (AMD EPYC).", "HSE06+rVV10 single point in our DFT code, started from r²SCAN+rVV10's, with searches for lower electronic states, 2 runs (1 to 79 atoms): 12 to 45 s each on one H200.", "r²SCAN+rVV10 relaxation of the solid metal in our DFT code (2 atoms): 20 s on 8 vCPUs (AMD EPYC)."]}